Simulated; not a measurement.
{"formula": "Sc2(HPO3)3", "space_group": "P6_3/m", "property": "phonon spectrum", "method": {"name": "harmonic phonons by finite displacements in r²SCAN", "program": "The DFT code for the forces and phonopy 4.13 for the dynamical matrices, with our own scripts for the force constants, their interpolation and the sums", "known_error": "In our tests of r²SCAN on insulators without moments, the highest optical frequency at Γ, without any longitudinal shift, was typically 1.3% from the measured one (91 crystals) and the entropy at 298 K 1.2% (62), with nine in ten within about 6 and 4%, but one soft polar mode was 30% too low. Those tests had phonopy's usual interpolation, and not this one, which hasn't been tested against measurement. It's least sure for the softest sound waves, which it can make too stiff or too soft, and so for the displacements, above all in layers, chains or molecules."}, "notes": ["The force constants are from frozen waves at 4 distinct wavevectors, on a superlattice that is at least 15 Å across.", "The LO–TO splitting is from Born charges and ε∞ found by perturbation theory with r²SCAN.", "The sums over the modes are given whether or not the crystal survives to each temperature, and leave out anharmonicity and thermal expansion.", "An instability between the calculated wavevectors could be missed, as could a weak one to a uniform strain.", "The Debye temperature is that of a Debye spectrum with the same mean frequency, and can lie far from the usual one, which rests on the sound waves.", "The remaining notes are on the crystal's structure and ground state.", "The gap in r²SCAN is typically 20 to 30% too narrow, by our tests."], "structure": {"cell": {"a": 8.375, "c": 7.716}, "sites": [["Sc", "4f", "1/3", "2/3", 0.0459], ["H", "6h", 0.0076, 0.1766, 0.25], ["P", "6h", 0.355, 0.0421, 0.25], ["O", "6h", 0.139, 0.4997, 0.25], ["O", "12i", 0.1511, 0.7118, 0.5853]], "relaxed_in": "r²SCAN", "starting_structure": "a measured one from the Crystallography Open Database"}, "values": {"has_imaginary_modes": false, "highest_frequency_cm-1": 2506, "optical_frequencies_at_gamma_cm-1": [77, 77, 78, 78, 80, 108, 115, 118, 118, 124, 124, 141, 141, 151, 174, 183, 190, 190, 193, 209, 209, 217, 217, 217, 217, 223, 223, 223, 226, 229, 229, 241, 293, 349, 349, 351, 351, 358, 366, 366, 379, 385, 386, 386, 416, 447, 447, 450, 450, 456, 479, 500, 500, 517, 521, 521, 522, 540, 540, 553, 553, 558, 561, 995, 995, 1004, 1004, 1014, 1018, 1018, 1019, 1019, 1019, 1020, 1020, 1021, 1021, 1025, 1032, 1048, 1057, 1069, 1069, 1072, 1072, 1090, 1097, 1097, 1098, 1098, 1152, 1190, 1205, 2498, 2498, 2498, 2498, 2502, 2506], "frequencies_at_zone_boundary_cm-1": {"M": [26, 50, 54, 67, 70, 74, 81, 87, 88, 108, 112, 113, 120, 123, 138, 143, 165, 168, 180, 182, 185, 186, 200, 204, 206, 206, 218, 221, 223, 223, 224, 236, 251, 254, 263, 275, 347, 348, 354, 355, 358, 363, 372, 383, 392, 401, 410, 418, 444, 445, 449, 458, 470, 470, 500, 504, 509, 521, 523, 524, 544, 545, 557, 558, 561, 564, 999, 1001, 1007, 1011, 1017, 1018, 1018, 1019, 1019, 1020, 1022, 1022, 1023, 1028, 1028, 1029, 1039, 1049, 1070, 1072, 1078, 1088, 1094, 1094, 1102, 1102, 1164, 1169, 1176, 1193, 2498, 2499, 2500, 2501, 2503, 2506], "A": [60, 60, 60, 60, 98, 98, 98, 98, 113, 113, 113, 113, 115, 115, 125, 125, 135, 135, 166, 166, 197, 197, 197, 197, 225, 225, 225, 225, 239, 239, 239, 239, 241, 241, 280, 280, 353, 353, 353, 353, 358, 358, 373, 373, 373, 373, 442, 442, 443, 443, 443, 443, 465, 465, 509, 509, 509, 509, 536, 536, 547, 547, 547, 547, 562, 562, 1000, 1000, 1000, 1000, 1016, 1016, 1016, 1016, 1018, 1018, 1023, 1023, 1023, 1023, 1032, 1032, 1061, 1061, 1069, 1069, 1069, 1069, 1099, 1099, 1099, 1099, 1111, 1111, 1252, 1252, 2499, 2499, 2499, 2499, 2504, 2504], "L": [62, 62, 68, 68, 85, 85, 90, 90, 100, 100, 106, 106, 125, 125, 134, 134, 138, 138, 181, 181, 196, 196, 198, 198, 210, 210, 219, 219, 229, 229, 236, 236, 266, 266, 278, 278, 353, 353, 356, 356, 360, 360, 373, 373, 383, 383, 403, 403, 442, 442, 451, 451, 459, 459, 511, 511, 514, 514, 529, 529, 544, 544, 559, 559, 566, 566, 1002, 1002, 1007, 1007, 1016, 1016, 1017, 1017, 1020, 1020, 1023, 1023, 1026, 1026, 1028, 1028, 1045, 1045, 1072, 1072, 1079, 1079, 1097, 1097, 1104, 1104, 1108, 1108, 1236, 1236, 2499, 2499, 2500, 2500, 2504, 2504]}, "dispersion_cm-1": {"(ζ, 0, 0)": {"ζ = 0": [0, 0, 0, 77, 77, 78, 78, 80, 108, 115, 118, 118, 124, 124, 141, 141, 151, 174, 183, 190, 190, 193, 209, "…", 1205, 2498, 2498, 2498, 2502, 2502, 2506], "ζ = 1/4*": [18, 34, 34, 71, 73, 77, 83, 84, 105, 110, 113, 115, 118, 124, 140, "…", 2499, 2499, 2502, 2503, 2506], "ζ = 1/2": [26, 50, 54, 67, 70, 74, 81, 87, 88, 108, 112, 113, 120, 123, 138, "…", 2499, 2500, 2501, 2503, 2506]}, "(ζ, ζ, 0)": {"ζ = 0": [0, 0, 0, 77, 77, 78, 78, 80, 108, 115, 118, 118, 124, 124, 141, 141, 151, 174, 183, 190, 190, 193, 209, "…", 1205, 2498, 2498, 2498, 2502, 2502, 2506], "ζ = 1/3*": [11, 60, 60, 66, 68, 68, 83, 83, 91, 107, 113, 113, 120, 130, 130, 145, 169, 169, 171, 181, 181, 201, 201, "…", 1180, 1180, 2498, 2498, 2500, 2500, 2503, 2506], "ζ = 1/2": [26, 50, 54, 67, 70, 74, 81, 87, 88, 108, 112, 113, 120, 123, 138, "…", 2499, 2500, 2501, 2503, 2506]}, "(0, 0, ζ)": {"ζ = 0": [0, 0, 0, 77, 77, 78, 78, 80, 108, 115, 118, 118, 124, 124, 141, 141, 151, 174, 184, 190, 190, 193, 209, 209, "…", 1205, 1263, 2498, 2498, 2498, 2498, 2502, 2506], "ζ = 1/4*": [34, 34, 70, 72, 72, 84, 84, 98, 111, 112, 112, 116, 118, 118, 127, 127, 147, 166, 169, 182, 192, 192, "…", 1232, 1261, 2499, 2499, 2499, 2499, 2503, 2506], "ζ = 1/2": [60, 60, 60, 60, 98, 98, 98, 98, 113, 113, 113, 113, 115, 115, 125, 125, 135, 135, 166, 166, 197, 197, 197, 197, 225, 225, 225, 225, 239, 239, 239, 239, 241, 241, 280, 280, 353, 353, 353, 353, 358, 358, 373, 373, 373, 373, "…", 1099, 1099, 1099, 1099, 1111, 1111, 1252, 1252, 2499, 2499, 2499, 2499, 2504, 2504]}}, "density_of_states": {"bin_width_cm-1": 200, "percent_of_modes": [22, 23, 20, 0, 1, 27, 2, 0, 0, 0, 0, 0, 6]}, "mean_frequency_cm-1": 649, "mean_frequency_by_element_cm-1": {"Sc": 286, "H": 1447, "P": 592, "O": 482}, "debye_temperature_of_the_mean_frequency_K": 1245, "widest_gap_cm-1": 1235, "branch_groups": [{"branches": 36, "range_cm-1": [0, 293], "kinetic_energy_percent": {"O": 66, "P": 16, "Sc": 16}}, {"branches": 18, "range_cm-1": [344, 479], "kinetic_energy_percent": {"O": 52, "Sc": 31, "P": 14}}, {"branches": 12, "range_cm-1": [500, 566], "kinetic_energy_percent": {"O": 63, "P": 29}}, {"branches": 30, "range_cm-1": [995, 1263], "kinetic_energy_percent": {"O": 44, "H": 36, "P": 20}}, {"branches": 6, "range_cm-1": [2498, 2506], "kinetic_energy_percent": {"H": 97}}], "zero_point_energy_meV_per_atom": 120.7, "vibrational_free_energy_meV_per_atom": {"50 K": 120, "100 K": 119, "200 K": 111, "298 K": 98, "600 K": 29, "1000 K": -110}, "vibrational_entropy_J_per_K_mol_atoms": {"50 K": 1.4, "100 K": 4.5, "200 K": 10.5, "298 K": 15.6, "600 K": 27.7, "1000 K": 38.6}, "isochoric_heat_capacity_J_per_K_mol_atoms": {"50 K": 2.7, "100 K": 6.3, "200 K": 11.3, "298 K": 14.5, "600 K": 19.8, "1000 K": 22.4}, "isochoric_specific_heat_at_298_K_J_per_g_K": 0.746, "mean_on_site_force_constant_N_per_m": {"Sc": 279, "H": 158, "P": 983, "O": 348}, "rms_displacement_along_one_axis_at_298_K_Å": {"Sc": 0.11, "H": 0.187, "P": 0.106, "O": 0.141}, "rms_displacement_along_one_axis_at_0_K_Å": {"Sc": 0.046, "H": 0.133, "P": 0.047, "O": 0.068}, "rms_displacement_by_axis_at_298_K_Å": {"Sc": {"c": 0.076, "perpendicular to c": 0.124}, "H": {"c": 0.195, "perpendicular to c": 0.182}, "P": {"c": 0.1, "perpendicular to c": 0.11}, "O": {"c": 0.125, "perpendicular to c": 0.148}}}, "ground_state": {"method": "r²SCAN", "program": "dft", "energy_above_hull_meV_per_atom": 8, "magnetic_order": "none"}, "notes_on_the_results": {"notes": ["For the interpolation, each force constant, apart from the dipoles' part, which is summed by Ewald's method, is shared among its pair's periodic images, with weights that fall as the seventh power of their distance, and the shares are then adjusted to meet Born and Huang's conditions of rotational invariance and zero stress. That leaves the modes at the superlattice's own wavevectors as they were calculated.", "The optical frequencies at Γ are without the shift of the longitudinal modes, which takes none above the highest.", "The zone's boundary is listed only where a wave doubles the cell. The softest mode there has 44% of its kinetic energy on O, 30% on Sc and 24% on P, and moves the atoms mostly perpendicular to c. H moves furthest.", "The dispersion's lines are in the reciprocal axes of the conventional cell, and run from Γ up to the wave that doubles the primitive cell. A point with * is interpolated, which is least sure for the lowest branches, and can make a real mode imaginary, or an imaginary one real. At ζ = 0 the longitudinal modes have their shift for that direction. Only the lowest and the highest modes are listed, and … stands for the rest."]}, "run_times": {"this_property": ["r²SCAN single point (34 atoms, 48 k-points): 25 s on 4 vCPUs (AMD EPYC).", "r²SCAN single point, 85 runs: from 15 s (34 atoms, 48 k-points) to 43 s (68 atoms, 24 k-points) on 16 vCPUs, summing to 38 min.", "r²SCAN DFPT permittivity and Born charges with their ground state (34 atoms, 3×3×3 k-mesh, further k-points of its own for the field's response): 17 s on 16 vCPUs (AMD EPYC).", "phonopy, phonon spectrum and thermal properties from given force constants (34 atoms): 11 s on 4 vCPUs (AMD EPYC).", "phonopy, phonon spectrum and thermal properties from given force constants (34 atoms): 97 s on 1 vCPU (Intel Xeon).", "phonopy, phonon density of states from given force constants (34 atoms): 28 s on 1 vCPU (Intel Xeon).", "phonopy, phonon dispersion from given force constants (34 atoms): 2 s on 1 vCPU (Intel Xeon).", "Together these used 10 vCPU-hours."]}}